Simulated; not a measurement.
{"material": "amorphous Ge₂₀Se₄₈Te₃₂", "nominal_atomic_percent": {"Ge": 20.0, "Se": 48.0, "Te": 32.0}, "how_its_cells_were_made": "A learned potential (a NEP) cooled 6 melts of about 100 atoms (starting temperature 1200 K) at 0.7 K/ps, under 0.3 GPa, and another, PET-MAD, annealed them. VASP, in r²SCAN+rVV10 without spin, then relaxed each glass's atoms and volume at 0 K. The melts were cooled under a load, which was chosen to bring six trial glasses near their measured densities. So fast a quench leaves more disorder than a real glass has, and the composition may really crystallise or unmix.", "cell": "Number 5 of 6. One cell's values scatter about the glass's.", "atoms_in_the_cell": {"Ge": 20, "Se": 48, "Te": 32}, "structure": {"method": "A learned potential's quench, last relaxed in r²SCAN+rVV10 by our DFT code.", "cubic_cell_side_angstrom": 14.821, "positions_angstrom": {"Ge": [[12.42, 9.77, 0.66], [6.77, 0.81, 5.89], [12.77, 2.66, 5.14], [14.22, 5.89, 11.45], [10.01, 10.3, 12.73], [7.24, 9.09, 12.11], [1.04, 3.0, 5.32], [14.5, 7.61, 8.13], [4.82, 6.88, 10.36], [3.1, 6.48, 1.24], [0.23, 11.03, 2.79], [11.3, 14.69, 3.51], [9.43, 13.11, 5.48], [2.71, 6.61, 12.56], [1.84, 3.75, 2.03], [3.64, 14.4, 9.71], [6.38, 7.89, 0.59], [9.38, 3.58, 6.52], [2.97, 5.55, 7.23], [3.27, 10.97, 3.53]], "Se": [[9.46, 10.78, 5.73], [4.81, 11.51, 1.79], [2.42, 13.13, 14.06], [5.39, 9.07, 13.59], [2.18, 7.94, 14.44], [2.76, 8.04, 10.66], [2.83, 2.54, 3.85], [3.46, 1.76, 10.59], [1.85, 3.46, 7.51], [5.13, 2.01, 7.06], [12.76, 7.82, 6.48], [14.49, 10.94, 0.45], [3.94, 5.95, 5.11], [4.88, 7.61, 2.4], [8.03, 11.33, 11.93], [1.33, 4.73, 12.23], [1.66, 9.21, 3.28], [12.74, 13.65, 1.93], [8.13, 3.53, 8.57], [10.06, 3.36, 14.58], [9.26, 8.05, 12.87], [14.49, 1.06, 5.47], [13.83, 5.57, 9.14], [5.75, 14.51, 4.06], [8.43, 2.2, 4.84], [9.11, 13.79, 3.23], [1.75, 7.56, 6.93], [11.63, 14.05, 5.78], [11.47, 2.25, 3.19], [1.28, 5.99, 2.64], [10.73, 11.33, 14.76], [5.51, 13.13, 10.46], [12.48, 4.68, 12.6], [1.69, 13.08, 10.28], [9.86, 5.65, 5.44], [8.16, 9.22, 1.4], [11.57, 2.95, 7.18], [7.15, 5.73, 14.62], [6.67, 8.29, 9.93], [3.7, 4.28, 0.57], [4.78, 5.17, 8.74], [1.71, 12.79, 3.41], [1.08, 1.75, 14.14], [7.83, 13.87, 7.1], [13.06, 11.18, 4.03], [14.14, 4.55, 4.65], [4.88, 5.62, 12.4], [11.76, 10.83, 11.16]], "Te": [[7.06, 0.32, 10.11], [14.41, 2.68, 1.17], [5.79, 2.03, 11.81], [10.86, 8.14, 8.15], [12.39, 7.51, 14.17], [14.55, 9.92, 9.31], [2.4, 11.5, 12.14], [14.32, 1.39, 11.2], [8.42, 14.42, 14.73], [12.3, 0.54, 0.02], [10.95, 14.5, 9.37], [3.68, 14.46, 7.08], [14.26, 8.41, 12.09], [4.73, 10.52, 5.63], [5.99, 1.63, 2.36], [8.74, 4.86, 1.66], [13.66, 0.12, 8.91], [11.64, 3.15, 10.77], [8.78, 1.82, 13.03], [11.3, 13.31, 11.8], [4.29, 0.59, 0.6], [2.99, 11.53, 7.59], [6.88, 10.72, 3.06], [9.55, 4.99, 10.06], [14.74, 14.31, 13.52], [6.0, 13.58, 14.05], [11.25, 6.12, 1.78], [7.71, 6.47, 4.25], [12.01, 8.96, 3.11], [0.39, 11.04, 6.83], [5.97, 4.41, 5.08], [10.42, 10.82, 8.21]]}}, "density": {"method": "The volume that VASP's r²SCAN+rVV10 gave after the learned potential's quench.", "known_error": "It was about 4% under the measured density in 32 chalcogenide glasses and films.", "g_per_cm3": 4.76}, "thermal_conductivity": {"method": "Calculated by the harmonic theory of Allen and Feldman, in r²SCAN+rVV10 without spin, by our plane-wave PAW DFT code. That relaxed the cell's atoms again at its volume, to 0.003 eV/Å, and found its force constants by perturbation theory, at 300 eV and Γ. They were interpolated to 4×4×4 wavevectors, with the long-ranged forces of the Born charges. A mode's diffusivity sums its couplings to the others by the heat flux, and we gave that sum's delta function a Gaussian's standard deviation of 0.33 meV, which is four spacings of the lower half of the modes. The modes have Bose–Einstein statistics, and the structure is frozen at every temperature. Anharmonicity, the long free paths of sound waves, any electrons' heat and a film's interfaces are left out.", "known_error": "It usually reads low, and it failed its check on changes. For about 35 chalcogenide glasses and films at room temperature, it gave a median of about 0.75 of the measured value, and 0.6 to 1.15 for eight in ten. Most bulk selenides read about 0.7, as did Ge₂Sb₂Te₅, the best-measured film, while one laboratory's films and two Te-rich glasses mostly read high. It followed the changes among bulk Ge–Ga–Se glasses, but among like tellurides it did worse than assuming none. Other temperatures are unchecked, and many such glasses soften or crystallise below 600 K.", "at_300_k_w_per_m_k": 0.136, "along_x_y_and_z_at_300_k_w_per_m_k": [0.163, 0.114, 0.131], "by_temperature_w_per_m_k": {"100 K": 0.125, "150 K": 0.131, "200 K": 0.134, "250 K": 0.135, "300 K": 0.136, "400 K": 0.137, "500 K": 0.137, "600 K": 0.137}}, "dielectric_response": {"method": "Perturbation theory in r²SCAN+rVV10 by our DFT code, on one shifted k-point, with the ions' part from the harmonic modes at Γ. One soft mode can dominate that part in a cell.", "known_error": "These weren't checked against measurements, and defect levels in a quenched cell's gap can inflate them. In 99 chalcogenide cells the electronic constant was a median 6% above that of a method in VASP, and the static one 9%. In this cell, the program warned that the k-points may be too few for this response.", "electronic_dielectric_constant": 9.83, "static_dielectric_constant": 14.6, "mean_born_charges_e": {"Ge": 2.51, "Se": -1.29, "Te": 0.37}}, "run_times": ["r²SCAN+rVV10 relaxation, perturbation theory with a field and Allen–Feldman sums in our DFT code (100 atoms): 2,897 s on 16 vCPUs (AMD EPYC)."]}